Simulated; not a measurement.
{"formula": "HoMoO4Cl", "space_group": "C2/m", "property": "lattice thermal conductivity", "of": {"temperature_K": 300}, "method": {"name": "the phonons' Boltzmann equation with three-phonon, four-phonon and isotope scattering, and wave-like tunnelling between branches, on forces from r²SCAN", "program": "Our DFT code, phono3py 4.13 and FourPhonon 1.3, with our own scripts for the force constants", "known_error": "In our test of r²SCAN near 300 K on 7 crystals with such strongly damped phonons, it was typically a factor of 1.4 from the measured value, and mostly too low."}, "notes": ["The crystal is taken as perfectly ordered, and any mixing of its elements on one kind of site, as in a solid solution, would usually lower the conductivity, and greatly if their masses differ widely.", "The conductivity is a mean over directions, for the perfect lattice as it is at 0 K, whether or not that survives to this temperature.", "The force constants were fitted to the forces in 100 randomly displaced supercells, with Born charges found by perturbation theory in our DFT code with r²SCAN.", "The strongest bonds set the cubic forces' share, which says little of a loosely held atom.", "The carriers' medians are weighted by the heat that each mode carries, and that of the free path needn't be the product of the other two. These medians follow whichever modes still carry the heat, so more scattering can raise them.", "Branches are counted from the lowest at each wavevector.", "The phonons' mesh has 630 wavevectors, and a listed mode's share of the heat is that of all its equivalent wavevectors together. The modes nearest Γ also stand for the longer waves that the mesh misses, so their shares, and those of the lowest frequencies, depend on the mesh. The four-phonon rates are sampled at random, so the lifetime and share of a mode that is scattered mostly that way can be far off.", "Tunnelling between branches is in the conductivity, and is left out of the shares of the heat and of the medians.", "The 4f levels of Ho, which scatter phonons and hold heat in a real crystal, are left out.", "An element's sites are numbered in the order in which the structure lists them.", "Wavevectors q are in the reciprocal axes of the conventional cell.", "Our tests of these vibrations against measurement had no crystal with a partly filled 4f shell in the core.", "The remaining notes are on the crystal's structure and ground state.", "Ho is calculated as trivalent, with its 4f electrons held in the core, so their moment and levels are left out. Its PAW file is pslibrary's, regenerated with an added f projector that was set by agreement with VASP.", "The gap in r²SCAN is usually too narrow, but the 4f levels that are left out, above all Pr's and Tb's, can really lie inside a wide gap, and make the real one narrower still."], "caution": "Some of these results are doubtful; see the notes after them.", "values": {"conductivity_W_per_m_K": 1.9, "conductivity_by_axis_W_per_m_K": {"a": 1.8, "b": 1.8, "c": 2.1}, "principal_conductivities_W_per_m_K": [1.8, 1.8, 2.3], "isotopically_pure_conductivity_W_per_m_K": 2.0, "conductivity_in_100_nm_grains_W_per_m_K": 1.7, "conductivity_by_axis_within_one_100_nm_grain_W_per_m_K": {"a": 1.6, "b": 1.5, "c": 1.8}, "frequency_below_which_heat_is_carried_in_100_nm_grains_cm-1": {"50%": 53, "90%": 237}, "percent_of_heat_by_the_lowest_three_branches_in_100_nm_grains": 66, "lattice_thermal_diffusivity_mm2_per_s": 1.0, "isochoric_heat_capacity_MJ_per_m3_K": 1.92, "heat_carriers": {"median_free_path_nm": 13, "median_speed_km_per_s": 2.6, "median_lifetime_ps": 4.5, "percent_of_heat_capacity_that_carries_half_the_heat": 1.2}, "frequency_below_which_heat_is_carried_cm-1": {"50%": 46, "90%": 205}, "percent_of_heat_by_frequency_cm-1": {"0 to 50": 54, "50 to 100": 25, "100 to 150": 7, "150 to 200": 4, "200 to 250": 3, "250 to 300": 1, "300 to 350": 2, "over 350": 4}, "percent_of_heat_by_branch": {"1": 23, "2": 34, "3": 15, "4": 3, "5": 3, "6": 1, "7 to 42": 22}, "modes_that_carry_the_most_heat": [{"branch": 2, "at": "q = (0, 0, 1/9)", "equivalent_wavevectors": 2, "frequency_cm-1": 15, "speed_km_per_s": 2.9, "lifetime_ps": 52, "percent_of_heat": 2.4}, {"branch": 2, "at": "q = (1/5, 0, 0)", "equivalent_wavevectors": 2, "frequency_cm-1": 18, "speed_km_per_s": 2.6, "lifetime_ps": 47, "percent_of_heat": 2.2}, {"branch": 2, "at": "q = (0, 1/7, 1/9)", "equivalent_wavevectors": 4, "frequency_cm-1": 28, "speed_km_per_s": 3.8, "lifetime_ps": 14, "percent_of_heat": 2.1}, {"branch": 2, "at": "q = (1/5, 1/7, −1/9)", "equivalent_wavevectors": 4, "frequency_cm-1": 33, "speed_km_per_s": 3.3, "lifetime_ps": 15, "percent_of_heat": 1.7}, {"branch": 3, "at": "q = (0, 1/7, 0)", "equivalent_wavevectors": 2, "frequency_cm-1": 37, "speed_km_per_s": 5.2, "lifetime_ps": 9.1, "percent_of_heat": 1.6}, {"branch": 3, "at": "q = (1/5, 0, 0)", "equivalent_wavevectors": 2, "frequency_cm-1": 39, "speed_km_per_s": 5.5, "lifetime_ps": 8.3, "percent_of_heat": 1.6}, {"branch": 3, "at": "q = (0, 0, 1/9)", "equivalent_wavevectors": 2, "frequency_cm-1": 29, "speed_km_per_s": 5.0, "lifetime_ps": 12, "percent_of_heat": 1.6}, {"branch": 2, "at": "q = (1/5, 1/7, 0)", "equivalent_wavevectors": 4, "frequency_cm-1": 33, "speed_km_per_s": 3.3, "lifetime_ps": 13, "percent_of_heat": 1.6}], "heat_capacity_weighted_anharmonic_linewidth_percent_of_frequency": 4.6, "cubic_forces_at_classical_thermal_displacements_percent_of_harmonic": 14, "four_phonon_percent_of_heat_carrying_phonons_scattering": 20, "tunnelling_percent_of_conductivity": 18}, "structure": {"cell": {"a": 10.189, "b": 7.191, "c": 6.801, "beta": 107.34}, "sites": [["Ho", "4i", 0.2229, 0, 0.1104], ["Mo", "4i", 0.3625, 0, 0.7314], ["O", "4i", 0.2955, 0, 0.4644], ["O", "4i", 0.4576, 0, 0.1996], ["O", "8j", 0.2003, 0.3098, 0.1533], ["Cl", "4i", 0.0091, 0, 0.764]], "relaxed_in": "r²SCAN", "starting_structure": "a calculated one from the Materials Project"}, "ground_state": {"method": "r²SCAN", "program": "our DFT code", "energy_above_hull_meV_per_atom": 0, "magnetic_order_without_4f_moments": "none"}, "notes_on_the_results": {"notes": ["The direction of the lowest principal value lies along b.", "The conductivity would be 26% higher without four-phonon scattering, and 1% lower in the relaxation-time approximation.", "Our own correction for the longest sound waves, which phono3py's mesh samples poorly, gives 9% of the conductivity.", "The grains' walls are taken to scatter every phonon. The conductivity in grains includes 0.35 W/(m K) of tunnelling, which was calculated again with the walls' scattering added to the modes' widths. The values by axis within one grain include tunnelling.", "Tunnelling isn't calculated again for the mean values without four-phonon scattering and with one isotope of each element, but is held at 0.34 W/(m K).", "By the fitted force constants, the lowest optical mode at Γ is 54 cm⁻¹, moving the atoms mostly along b, with 77% of its kinetic energy on Cl and 13% on Ho; and the lowest mode of the waves that double the cell, at q = (0, 0, 1/2), is 34 cm⁻¹, moving the atoms mostly along b, with 44% of its kinetic energy on Ho, 24% on Cl, 16% on Mo and 15% on O (10% on O3). Under 40 cm⁻¹ the fit can be off by tens of cm⁻¹, and can hide a weak instability. A mode can be low because its atoms are heavy, so these shares needn't show which atom is held most loosely.", "At 300 K its phonons are strongly damped. Heat then also shifts their frequencies, which is left out, and can change the value by a third or more.", "A separate calculation of its harmonic spectrum, by frozen waves, found no imaginary mode at its own wavevectors."]}, "run_times": {"this_property": ["Drawing of randomly displaced supercells: 2 s on 4 vCPUs (AMD EPYC).", "Our DFT code, r²SCAN single point, 56 runs: from 9 s (56 atoms, 2×2×2 k-mesh) to 18 s (70 atoms, 9 k-points) on 16 vCPUs (AMD EPYC), summing to 11 min.", "Our DFT code, r²SCAN single point, 48 runs: from 16 s (56 atoms, 2 k-points) to 32 s (42 atoms, 2×2×2 k-mesh) on 4 vCPUs (AMD EPYC), summing to 18 min.", "Our DFT code, r²SCAN DFPT permittivity and Born charges with their ground state (14 atoms, 48 k-points): 89 s on 16 vCPUs (AMD EPYC).", "phono3py and FourPhonon, phonon Boltzmann transport with three-phonon scattering and randomly sampled four-phonon processes, after a fit of force constants to given forces (14 atoms, 630 three-phonon q-points): 8.4 min on 16 vCPUs (AMD EPYC).", "Together these used 6.8 vCPU-hours."]}}